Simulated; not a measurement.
{"formula": "C12H16N6O6", "space_group": "P2_1/c", "property": "orbital make-up of the electronic states", "method": {"name": "r²SCAN+rVV10, with Löwdin's projections of the states", "program": "our DFT code", "known_error": "In our tests on 61 crystals, our DFT code and VASP agreed within 0.05 eV on a centre and 1 point on a share nine times in ten, but another choice of orbitals often changes a share by 10 to 60% of itself, and typically moves a centre by 0.1 eV, or by 0.3 for an early metal's d and 0.7 for a metal's p."}, "notes": ["Our DFT code projects the states on free atoms' orbitals, made orthogonal by Löwdin's method, and our own script averages over energy, so counts and shares are approximate.", "A shell's centre is the mean energy of the middle 80% of its filled states, over all its element's atoms, and its marks are the means around their 10% and 90% points. Its count includes its share of the bonds, so a formally empty shell has one too.", "What a shell has below the lowest energy that is counted, as in the 2s bands of N, O and F, is left out, so its count can be short.", "Energies are from the valence-band top, and states are counted down to −12 eV. A shell may have gaps between its marks, so its centre is a mean and needn't be a level. Weight in a distant band can pull a mark far out, and the centre too.", "The shares of the highest filled and the lowest empty state are means over any states that are degenerate with them. Those within 0.3 eV can differ, since a flatter band nearby can outweigh that state.", "The rest of the states lies in shells that aren't named, such as most elements' outer s, or in no orbital, as between the atoms.", "The remaining notes are on the crystal's structure and ground state.", "In a crystal of molecules, the gap in r²SCAN+rVV10 was typically 35 to 45% narrower than by G₀W₀ in our tests."], "structure": {"cell": {"a": 6.958, "b": 15.284, "c": 6.669, "beta": 99.25}, "sites": [["C", "4e", 0.0531, 0.1784, 0.4112], ["C", "4e", 0.0699, 0.2313, 0.9093], ["C", "4e", 0.1056, 0.0012, 0.9852], ["C", "4e", 0.2768, 0.0533, 0.5104], ["C", "4e", 0.2973, 0.0232, 0.7287], ["C", "4e", 0.3486, 0.2183, 0.5287], ["H", "4e", 0.0421, 0.6844, 0.6456], ["H", "4e", 0.0686, 0.6354, 0.1349], ["H", "4e", 0.1747, 0.5628, 0.5213], ["H", "4e", 0.156, 0.0185, 0.4205], ["H", "4e", 0.1867, 0.0507, 0.0836], ["H", "4e", 0.3582, 0.5434, 0.2409], ["H", "4e", 0.3926, 0.0663, 0.8318], ["H", "4e", 0.4078, 0.0411, 0.4467], ["O", "4e", 0.1071, 0.0231, 0.7793], ["O", "4e", 0.3707, 0.6424, 0.8666], ["O", "4e", 0.3669, 0.7155, 0.3407], ["N", "4e", 0.2317, 0.1464, 0.4863], ["N", "4e", 0.2546, 0.2073, -0.0167], ["N", "4e", 0.451, 0.7148, 0.8883]], "relaxed_in": "r²SCAN+rVV10", "starting_structure": "a measured one from the Crystallography Open Database"}, "values": {"filled_shells": {"C 2p": {"electrons_per_atom": 2.6, "centre_eV": -5.08, "lower_mark_eV": -9.1, "upper_mark_eV": -0.9}, "H 1s": {"electrons_per_atom": 0.7, "centre_eV": -5.43, "lower_mark_eV": -9.9, "upper_mark_eV": -1.6}, "O 2p": {"electrons_per_atom": 4.4, "centre_eV": -3.44, "lower_mark_eV": -8.2, "upper_mark_eV": -0.8}, "N 2p": {"electrons_per_atom": 2.9, "centre_eV": -5.35, "lower_mark_eV": -9.7, "upper_mark_eV": -1.4}}, "shares_within_0.3_eV_of_the_valence_band_top_percent": {"C 2p": 78, "O 2p": 16, "N 2p": 3, "H 1s": 1, "the rest": 1}, "shares_within_0.3_eV_of_the_conduction_band_bottom_percent": {"O 2p": 42, "N 2p": 42, "C 2p": 12, "H 1s": 1, "the rest": 3}, "shares_of_the_highest_filled_state_percent": {"C 2p": 83, "O 2p": 14, "N 2p": 3, "the rest": 1}, "shares_of_the_lowest_empty_state_percent": {"O 2p": 43, "N 2p": 42, "C 2p": 9, "H 1s": 1, "the rest": 5}}, "ground_state": {"method": "r²SCAN+rVV10", "program": "our DFT code", "energy_above_hull_meV_per_atom": 414, "magnetic_order": "none"}, "notes_on_the_results": {"notes": ["The remaining notes are on the crystal's structure and ground state.", "Its volume ends 5% smaller than in the measured structure from which it began. The calculation leaves out thermal and zero-point expansion.", "Another structure of this formula, in space group P-1, made of separate C₄H₅ON₃ and C₄H₆O₄ groups, lies 281 meV per atom below the crystal."]}, "run_times": {"this_property": ["Our DFT code, r²SCAN+rVV10 single point with density of states (80 atoms, 48 k-points, 288-point k-mesh for the density of states): 1.9 min on 16 vCPUs (AMD EPYC)."]}}